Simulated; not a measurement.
{"title": "GeCl₂(g) → GeCl₂*, at the two atoms of one dimer (bare Si and bare Si) on otherwise Cl-covered Si(001)-2×1", "sort": "addition to dangling bonds", "process": "epitaxy on Si from the vapour, or its doping, pretreatment or contamination", "equation": "GeCl₂(g) → GeCl₂*", "surface": "Cl-covered Si(001)-2×1: rows of dimers, eight to a cell. Each dangling bond bears Cl, except at the reacting site. The site is the two atoms of one dimer (Si and Si), which are bare. What it costs to uncover a site isn't counted. In the equation, * marks a group on the surface.", "molecules": ["dichlorogermylene"], "series": [{"series": "addition to dangling bonds, as the reaction changes (crystal: Si; face: (001)-2×1; cover of the other sites: Cl; at the two atoms of one dimer (bare Si and bare Si))", "what_changes": "the reaction", "here": "GeCl₂(g) → GeCl₂*"}, {"series": "addition to dangling bonds, as the cover of the other sites changes (reaction: GeCl₂(g) → GeCl₂*; crystal: Si; face: (001)-2×1; at the two atoms of one dimer (bare Si and bare Si))", "what_changes": "the cover of the other sites", "here": "Cl"}, {"series": "addition to dangling bonds, as the crystal changes (reaction: GeCl₂(g) → GeCl₂*; face: (001)-2×1; cover of the other sites: Cl; site: the two atoms of one dimer)", "what_changes": "the crystal", "here": "Si, at the two atoms of one dimer (bare Si and bare Si)"}, {"series": "addition to dangling bonds, as the site's atoms change (reaction: GeCl₂(g) → GeCl₂*; crystal: Si; face: (001)-2×1; cover of the other sites: Cl; site: the two atoms of one dimer)", "what_changes": "the site's atoms", "here": "at the two atoms of one dimer (bare Si and bare Si)"}], "method": {"slab": "The slab has 7 atomic layers, and was built at the bulk's r²SCAN+rVV10 lattice constants. Its lowest two layers are held, as is the underside's ending of H. The top's reconstruction and cover were chosen, and weren't tested against others. For this record DFT relaxed all but the 64 held atoms of the slab's 158 (Si₁₁₂H₃₂Cl₁₄), in a periodic cell of 15.37 by 15.37 Å at 90° (2.36 nm²) that is 27.5 Å high. Any DFT that went into making the slab beforehand, as for its lattice constants, was done in our DFT code, another plane-wave PAW code.", "dft": "Plane-wave PAW DFT in VASP 6.6.1, with a cutoff of 500 eV, the single k-point (0.25, 0.25), Gaussian smearing of 0.02 eV and a dipole correction. Each gas is one molecule in a box, at the same cutoff. The PAW datasets are VASP's Cl_h, Ge_d, H_GW and Si, whose projectors are applied in real space on slabs. Structures were converged on r²SCAN+rVV10's own forces, to 0.03 eV/Å unless a doubt says otherwise, by our optimiser, in which a learned potential only chooses the next point. Each energy is then a single point from a fresh start, with its total moment held at a whole number. Where a closed shell on a slab had orbitals that polarise easily, or a narrow gap, a start with opposed moments was tried too, and a triplet if that won, if the gap was narrow or, in r²SCAN+rVV10, if one atom had filled and empty levels close together. A molecule with a small gap was tried at other total moments. Other methods began from r²SCAN+rVV10's moments, and on a slab kept an open shell's total. The lowest state is given, and that search can miss a lower one. The values in HSE06-D3(BJ), rev-vdW-DF2 and RPBE are such single points on r²SCAN+rVV10's structures, and not those methods' own minima or saddles. RPBE has no dispersion term, so can put a state that dispersion binds, as it does a large adsorbed molecule, far too high. Short launches in RPBE start each run, seed its spins, and print the charges of r²SCAN+rVV10's orbitals, which they then hold still. Their energies and forces, of which VASP can warn, aren't used.", "search": "Paths were searched with the potential PET-MAD (PET-MAD-S 1.6, learned from r²SCAN without spin), with D3(BJ) added. From 1 choice of reacting atoms it relaxed 80 poses with the bonds half made, tried to climb from 2 of them to saddles, and drove the bonds from 26 other starts, and found 12 paths, repeats included. 2 of the lowest paths were then tried in DFT. The record gives one that runs downhill from the gas if there is one, and otherwise the lowest, preferring those without side reactions. A lower path, or another reaction altogether, may exist. Any barrier between the gas and the path's start wasn't searched for in DFT.", "clusters": "A value “on a cluster” is the slab's in HSE06-D3(BJ), plus the named method's less HSE06-D3(BJ)'s on H12Cl2GeSi9, which is cut from each structure around the reacting atoms, with H on its 12 cut bonds. A gas is its own cluster. Those runs are PySCF's, all-electron and scalar-relativistic (X2C), with density fitting and no counterpoise correction. The functionals are in x2c-TZVPPall with added diffuse functions, and the VV10 and rVV10 terms are evaluated on densities that were converged without them. Whatever the cluster leaves out, such as most of a molecule's binding by dispersion, stays the hybrid's. In six other cases, ωB97M-V's values on a cluster lay a mean 0.07 eV (6%) from its values on the whole slab in our DFT code, mostly binding more, and 0.19 eV (25%) for one adsorption."}, "known_errors": ["This sort of step missed our check against measurements. Against the measured activation energy of acetylene's sticking on Si(001), with zero-point terms added and the lowest of our mechanisms, r²SCAN+rVV10 was 0.50 eV too low (311% of its size). On the same structures the error was 0.48 eV (302%) in HSE06-D3(BJ), 0.41 eV (255%) in rev-vdW-DF2, 0.01 eV (6%) in RPBE. An apparent activation energy of sticking is only a rough measure of the saddle's energy from the gas. These checks, and any counts of repeated searches, are from calculations in our DFT code, another code. On our DFT code's structures for 81 cases, VASP's barriers and energies differed from that code's by a mean 0.016 eV in r²SCAN+rVV10 (1.4% of their mean size), by 0.009 eV or less in HSE06-D3(BJ) and RPBE (under 1%), and by 0.031 eV in rev-vdW-DF2 (3%). In the 38 quickest of 64 cases that were repeated whole, r²SCAN+rVV10's values differed by a median 0.013 eV (1%). But three of those searches ended with another path or site, and had values up to fourfold, or 1.5 eV, apart.", "In 94 random steps of this kind, a second search with two to four times the tries found a path more than 0.1 eV lower, or one with no barrier, in 6, where barriers averaged 1.0 eV. Six slower ones hadn't ended, and neither search can find a mechanism that wasn't among its routes.", "In our DFT code, a finer k-mesh moved barriers and reaction energies by under 0.01 eV on average (under 1%), and by 0.17 eV at most.", "Energies are electronic ones, extrapolated to no smearing, with no zero-point, thermal or entropy terms and no spin–orbit coupling. They hold for this slab and coverage, and the slab's size wasn't varied for this case."], "doubts": ["Some of these results are doubtful; see the notes after them."], "reacting_bonds": {"site_and_mechanism": "the Ge atom bridges the two sites", "bonds_to_form": ["Ge159–Si11", "Ge159–Si12"]}, "outcome": "No saddle was found, and the barrier is unknown. At the path's start the gas is chemically bound, but not by all of the named bonds. The atoms were dragged into the product's bonding, and fell out of it when they were let go.", "values": [{"quantity": "barrier", "definition": "No saddle was found, in r²SCAN+rVV10. The other methods didn't test that.", "eV": null}], "notes": ["HSE06-D3(BJ)'s exact exchange is on VASP's coarser grid (PRECFOCK = Fast). "], "states": {"about": "All of these are r²SCAN+rVV10's, unless a key names another method. An atom's number is its place in the cell, and a bonded neighbour is any atom within about 1.3 times the sum of the covalent radii, which at a saddle can be a mere contact. Energies count from the surface before the step, with any arriving gas far away. A slab's gap and edges are those of the whole thin slab at its k-points, surface states and underside included, so they aren't the material's own. Those points omit Γ, so they can overstate even the slab's gap, and serve only to compare states. Where a molecule has no bound empty level, its LUMO is a state of its box. The dipole is the whole cell's, and is positive where its positive end is on top. Bader's charges are left out where their basins were doubtful, and on a slab with covalent bonds between like atoms, where their signs can mislead. Hirshfeld's are on another scale, and are usually several times smaller. ", "in_order": [{"state": "the surface before the step", "is": "a minimum", "bonded_neighbours_Å": {"Si11": "Si12 2.30, Si27 2.38, Si23 2.38", "Si12": "Si11 2.30, Si28 2.33, Si24 2.33"}, "hirshfeld_charges_e": {"Si11": -0.05, "Si12": 0.11}, "gap_eV": {"r²SCAN+rVV10": 1.17, "HSE06-D3(BJ)": 1.56}, "band_edges_from_the_vacuum_eV": {"r²SCAN+rVV10": {"highest_filled": -6.07, "lowest_empty": -4.9}, "HSE06-D3(BJ)": {"highest_filled": -6.32, "lowest_empty": -4.76}}, "dipole_e_Å": -1.1}, {"state": "the arriving gas", "is": "a molecule of GeCl₂", "bonded_neighbours_Å": {"Ge159": "Cl160 2.18, Cl161 2.18"}, "hirshfeld_charges_e": {"Ge159": 0.36}, "homo_lumo_gap_eV": {"r²SCAN+rVV10": 3.6, "HSE06-D3(BJ)": 4.35}}, {"state": "the path's start", "is": "a minimum", "energy_eV": -2.3, "lengths_Å": {"Ge159–Si11": 3.4, "Ge159–Si12": 2.56}, "bonded_neighbours_Å": {"Si11": "Cl160 2.13, Si23 2.35, Si27 2.35, Si12 2.40", "Si12": "Si28 2.36, Si24 2.37, Si11 2.40, Ge159 2.56", "Ge159": "Cl161 2.18, Si12 2.56"}, "hirshfeld_charges_e": {"Si11": 0.09, "Si12": -0.05, "Ge159": 0.23}, "gap_eV": {"r²SCAN+rVV10": 1.67, "HSE06-D3(BJ)": 2.1}, "dipole_e_Å": -1.1, "other_bonds_since_the_reactants": "Si11–Cl160 formed, and Ge159–Cl160 parted"}, {"state": "the path's end", "is": "no minimum, but the point to which the atoms were dragged", "energy_eV": -2.09, "lengths_Å": {"Ge159–Si11": 2.91, "Ge159–Si12": 2.44}, "other_bonds_since_the_reactants": "Si11–Cl160 formed"}]}, "structures": {"about": "Positions in Å of the reacting groups and the atoms that hold them, with the vacuum along +z. The slab is periodic in its plane, so two bonded atoms may be printed a cell apart. The minima and saddles are r²SCAN+rVV10's.", "the path's start": "Si11 8.48 7.68 14.88; Si12 10.87 7.70 15.10; Si23 7.79 5.75 13.75; Si24 11.44 5.79 13.82; Si27 7.78 9.62 13.75; Si28 11.42 9.58 13.77; Ge159 10.48 8.41 17.53; Cl160 7.83 7.64 16.91; Cl161 11.11 6.65 18.66"}, "notes_on_the_results": {"doubts": ["By the path's start, Si11–Cl160 formed, and Ge159–Cl160 parted too. The equation doesn't show that, and the energies include it.", "The path starts where Ge159–Cl160 parted already. No path up to there was converged, so a higher saddle may come first."]}, "run_times": ["relaxations with the learned potential PET-MAD and D3(BJ) (158 atoms): 81 s on 8 vCPUs (AMD EPYC).", "search for the step's paths with the learned potential PET-MAD and D3(BJ) (161 atoms): 820 s on 16 vCPUs (AMD EPYC).", "single points of a molecule or a capped cluster in HSE06-D3(BJ), ωB97M-V, r²SCAN+rVV10, in a triple-zeta basis, in PySCF, 2 runs (3 to 21 atoms): 28 to 211 s each on 8 vCPUs (AMD EPYC).", "single points of a molecule or a capped cluster in HSE06-D3(BJ), ωB97M-V, r²SCAN+rVV10, in a triple-zeta basis, in PySCF (24 atoms): 283 s on 16 vCPUs (AMD EPYC)."]}